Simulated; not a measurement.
{"formula": "MnTi2SbO8", "space_group": "Cmmm", "property": "band gap", "method": {"name": "HSE06, without phonons or spin–orbit coupling, but for the values that name the coupling", "program": "dft", "known_error": "In our tests on 44 magnetic insulators of 3d metals, HSE06 missed the measured gap, mostly an edge of absorption, by 0.7 eV on average, and was usually too wide."}, "notes": ["Whether the gap is direct is judged in the zone of the magnetic cell, which is twice as large as the crystal's primitive cell and folds its bands.", "Excitations within a partly filled d shell can absorb light far below this gap.", "That is with the moments along c, and is only an estimate, since a magnet's band edges may be other states in the two methods.", "The remaining notes are on the crystal's structure and ground state.", "r²SCAN+U can choose the wrong magnetic order, or give one to a crystal that really has none."], "values": {"band_gap_eV": 2.62, "gap_type": "indirect", "least_direct_gap_eV": 2.69, "band_gap_with_spin_orbit_eV": 2.62, "sizes_of_the_largest_moments_within_atomic_spheres_μB": {"Mn": 3.36}}, "structure": {"cell": {"a": 6.547, "b": 6.652, "c": 5.97}, "sites": [["Mn", "2a", 0, 0, 0], ["Ti", "4l", 0, 0.5, 0.2388], ["Sb", "2d", 0, 0, 0.5], ["O", "4i", 0, 0.3161, 0], ["O", "4j", 0, 0.3038, 0.5], ["O", "8o", 0.1946, 0, 0.2475]], "relaxed_in": "r²SCAN+U (U = 1.7 eV on Mn and 1.4 eV on Ti)", "starting_structure": "a calculated one from the Alexandria database"}, "ground_state": {"method": "r²SCAN+U", "program": "dft", "energy_above_hull_meV_per_atom": 7, "band_gap_eV": 1.2, "band_gap_with_spin_orbit_eV": 1.19, "magnetic_order": "antiferromagnetic"}, "notes_on_the_results": {"notes": ["Spin–orbit coupling doesn't change the gap in r²SCAN+U on this structure, and so is taken not to change HSE06's."]}, "run_times": {"this_property": ["HSE06 single point with band energies (24 atoms, 30 k-points, bands at 8 k-points, spin-polarised): 51 s on 16 vCPUs (AMD EPYC)."]}}